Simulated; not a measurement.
{"formula": "ZrFe3", "space_group": "P6_3/mmc", "property": "relaxed structure and formation energy", "method": {"name": "r²SCAN", "program": "dft", "known_error": "On magnetic metals in our tests, it missed measured formation enthalpies by 0.08 eV per atom and volumes by 2% on average. Its competing phases and elements may have used any of our builds. Put on one zero, their energies agreed within 0.13 meV per atom in nine of ten, but about one magnetic run in fifty ended in another state."}, "notes": ["A learned potential took the relaxation's first steps, and DFT finished it. No distortion of lower symmetry was looked for, except any that an order of spins or orbitals brings, so the crystal may be unstable against one.", "The hull is built from a list of measured and predicted phases of these elements, in the same method. Most of those were relaxed by a learned potential and then loosely by DFT, which in a few left the potential's cell as it was.", "In our tests the cohesive energies of 22 transition metals missed by 0.4 eV per atom on average, and a compound carries its elements' errors in proportion.", "The states at the Fermi level are averaged over about 0.1 eV.", "A label such as Zr1 counts that element's sites, in the structure's order.", "The formation energy is relative to ω-Zr (lower in r²SCAN than its usual form) and ferromagnetic bcc Fe.", "Our list of phases has no other structure of this formula, so none was compared.", "r²SCAN puts the magnetic metals Cr, Fe and Co too low in energy beside many of their compounds, so one that has been made can seem unstable, most of all where that element is among its competing phases. In our tests, the formation energies of CoSb, Co₂P, Zr₂Co, HfCo₂, FeGe, FeSi and Cr₃Si lay about 0.1 to 0.2 eV per atom above measured ones, but those of Pt's alloys with Cr or Fe (CrPt₃, FePt, FePt₃ and Fe₃Pt) lay about as far below.", "r²SCAN can give a metal moments that are too large, or that the real one lacks, and can choose the wrong order."], "values": {"formation_energy_eV_per_atom": -0.133, "energy_above_hull_meV_per_atom": 24, "cohesive_energy_eV_per_atom": 5.05, "band_gap_eV": 0.0, "states_at_fermi_level_per_eV_per_atom": 0.5, "unenhanced_sommerfeld_coefficient_mJ_per_K2_per_mol_of_atoms": 1.18, "density_g_per_cm3": 7.51, "volume_Å3_per_atom": 14.3, "magnetic_order": "ferrimagnetic", "kind_of_order_is_decided_in_this_method": true, "net_moment_μB_per_formula_unit": 6.04, "dimensions_of_bonding": 3, "is_polar": false, "nearest_neighbours_Å": {"Fe–Fe": 2.46, "Zr–Fe": 2.86}, "neighbours": {"Zr1": "18 Fe (6 at 2.87 and 12 at 3.19 Å) and 2 Zr at 3.41 Å", "Zr2": "12 Fe (6 at 2.86, 3 at 2.93 and 3 at 2.97 Å) and 4 Zr (3 at 3.11 and 1 at 3.41 Å)", "Fe1": "6 Fe at 2.47 Å and 6 Zr at 2.93 Å [icosahedron]", "Fe2": "9 Fe (6 at 2.46 and 3 at 2.87 Å) and 3 Zr at 2.87 Å", "Fe3": "9 Fe (6 at 2.46 and 3 at 2.87 Å) and 3 Zr at 2.87 Å", "Fe4": "7 Fe at 2.46 to 2.49 Å and 5 Zr (2 at 2.86, 1 at 2.97 and 2 at 3.19 Å) [icosahedron]"}, "lowest_mixture_of_other_formulas": [{"formula": "ZrFe2", "space_group": "Fd-3m", "share_of_atoms": 0.5, "formation_energy_eV_per_atom": -0.199, "structure_is_from": "the Materials Project"}, {"formula": "ZrFe5", "space_group": "F-43m", "share_of_atoms": 0.5, "formation_energy_eV_per_atom": -0.113, "structure_is_by_analogy": true}], "energy_above_that_mixture_meV_per_atom": 24}, "structure": {"cell": {"a": 4.97, "c": 16.04}, "sites": [["Zr", "2c", "1/3", "2/3", 0.25], ["Zr", "4f", "1/3", "2/3", 0.0373], ["Fe", "2a", 0, 0, 0], ["Fe", "2b", 0, 0, 0.25], ["Fe", "2d", "1/3", "2/3", 0.75], ["Fe", "12k", 0.1673, 0.3346, 0.6253]], "relaxed_in": "r²SCAN", "before_relaxation": {"source": "a calculated one from the Alexandria database", "space_group": "P6_3/mmc", "cell": {"a": 4.919, "c": 15.953}, "sites": [["Zr", "2c", "1/3", "2/3", 0.25], ["Zr", "4f", "1/3", "2/3", 0.038], ["Fe", "2a", 0, 0, 0], ["Fe", "2b", 0, 0, 0.25], ["Fe", "2d", "1/3", "2/3", 0.75], ["Fe", "12k", 0.1678, 0.3356, 0.6246]]}}, "notes_on_the_results": {"notes": ["The relaxed crystal is itself among the listed phases, one from Alexandria."]}, "run_times": {"relaxation_and_ground_state": ["The learned potential PET-OMat, first guess at the structure, which DFT may not use (24 atoms): 6 s on 4 vCPUs (AMD EPYC).", "r²SCAN single point, 2 runs (24 atoms, spin-polarised): 45 s (50 k-points) and 45 s (147 k-points, light settings) on 4 vCPUs (AMD EPYC).", "r²SCAN relaxation (24 atoms, 192 k-points, spin-polarised, 6 steps): 2.4 min on 4 vCPUs (Intel Xeon Platinum 8124M).", "r²SCAN single point, 15 runs: from 20 s (24 atoms, 147 k-points, light settings) to 2.6 min (48 atoms, 72 k-points, spin-polarised, light settings) on 4 vCPUs, summing to 18 min.", "r²SCAN single point (24 atoms, 147 k-points, spin-polarised, light settings): 1.9 min on 16 vCPUs (AMD EPYC).", "r²SCAN single point (48 atoms, 98 k-points, spin-polarised, light settings): 8 s on one H100 GPU.", "r²SCAN single point (24 atoms, 300 k-points, spin-polarised): 2.0 min on 4 vCPUs (Intel Xeon Platinum 8259CL).", "r²SCAN relaxation, 2 runs (24 atoms, 192 k-points, spin-polarised): 2.1 min (7 steps) and 4.9 min (6 steps) on 4 vCPUs.", "r²SCAN single point with band energies (24 atoms, 300 k-points, bands at 78 k-points, spin-polarised): 5 s on one H100 GPU.", "Together these used 2.5 vCPU-hours and 13 s of an H100."]}}